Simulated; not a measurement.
{"formula": "C10H11FeN4O3S", "space_group": "P-1", "property": "refractive index and optical absorption", "method": {"name": "r²SCAN+rVV10 by independent particles, moved to HSE06's gap, without excitons, local fields, phonons or spin–orbit coupling", "program": "dft", "known_error": "We have no test on magnets, and in our tests on 54 other crystals with direct gaps over 1.2 eV, it missed the refractive index measured below the gap by 3% on average."}, "notes": ["In a magnet one shift for all transitions is crude, and those within an ion's own shell, which colour many such crystals, are missing.", "The onsets share the error of HSE06's gap. In our tests on 44 magnetic insulators of 3d metals, HSE06 missed the measured gap, mostly an edge of absorption, by 0.7 eV on average, and was usually too wide.", "Coordinates of k are in the reciprocal axes of the conventional cell.", "The remaining notes are on the crystal's structure and ground state.", "Without a U, the gap in r²SCAN+rVV10 of a compound with moments on an open d shell can be several times too narrow.", "r²SCAN+rVV10 can choose the wrong magnetic order, or give one to a crystal that really has none."], "values": {"refractive_index_at_long_wavelengths": 1.91, "electronic_permittivity": 3.65, "refractive_index_at_589_nm": 2.0, "refractive_index_at_589_nm_by_polarisation": {"at 34° from a": 1.75, "at 17° from b": 1.95, "at 46° from c": 2.27}, "birefringence_at_long_wavelengths": 0.443, "birefringence_at_589_nm": 0.513, "abbe_number": 13, "onset_of_direct_absorption_at_1_per_μm_eV": 3.39, "onset_above_band_gap_eV": 0.0, "onset_of_direct_absorption_at_10_per_μm_eV": 3.42, "direct_absorption_at_589_nm_per_μm": 0, "efficiency_of_an_ideal_solar_cell_0.5_μm_thick_by_direct_absorption_percent": 1.7}, "structure": {"cell": {"a": 8.527, "b": 8.871, "c": 8.923, "alpha": 73.02, "beta": 73.62, "gamma": 86.79}, "sites": [["Fe", "2i", 0.1341, 0.1582, 0.2914], ["C", "2i", 0.0167, 0.774, 0.1478], ["C", "2i", 0.0558, 0.6753, 0.0481], ["C", "2i", 0.0963, 0.1041, 0.6655], ["C", "2i", 0.1177, 0.9028, 0.1271], ["C", "2i", 0.2012, 0.7086, 0.9238], ["C", "2i", 0.2629, 0.936, 0.0012], ["C", "2i", 0.3023, 0.8375, 0.9008], ["C", "2i", 0.3715, 0.5079, 0.3065], ["C", "2i", 0.4352, 0.7639, 0.3545], ["C", "2i", 0.4927, 0.6094, 0.3273], ["O", "2i", 0.0632, 0.6062, 0.6052], ["O", "2i", 0.3736, 0.3426, 0.024], ["O", "2i", 0.3676, 0.4336, 0.6749], ["N", "2i", -0.0004, 0.7138, 0.6453], ["N", "2i", 0.0447, 0.9765, 0.2464], ["N", "2i", 0.1154, 0.2264, 0.7213], ["N", "2i", 0.2878, 0.2441, 0.1276], ["H", "2i", 0.0257, 0.4223, 0.9319], ["H", "2i", 0.2166, 0.3015, 0.6814], ["H", "2i", 0.238, 0.6345, 0.8429], ["H", "2i", 0.2541, 0.5051, 0.3971], ["H", "2i", 0.3423, 0.035, 0.9821], ["H", "2i", 0.36, 0.7393, 0.4812], ["H", "2i", 0.3507, 0.561, 0.1867], ["H", "2i", 0.4141, 0.8612, 0.8013], ["H", "2i", 0.3559, 0.8197, 0.2783], ["H", "2i", 0.416, 0.3892, 0.3145], ["H", "2i", 0.4636, 0.1574, 0.6625], ["S", "2i", 0.2411, 0.0598, 0.5063]], "relaxed_in": "r²SCAN+rVV10", "starting_structure": "a measured one from the Crystallography Open Database"}, "ground_state": {"method": "r²SCAN+rVV10", "program": "dft", "energy_above_hull_meV_per_atom": 310, "magnetic_order": "antiferromagnetic"}, "notes_on_the_results": {"notes": ["Every transition is moved up by 1.31 eV, which makes the least direct gap 3.39 eV, as in HSE06. That is also its band gap.", "The transition across r²SCAN+rVV10's least direct gap, at the zone-boundary point k = (0.5, 0, 0), is weak: its Kane energy 2|p|²/m is 0.14 eV, as a mean over polarisations. The first transition at that point whose mean Kane energy is 1 eV or more lies 1.72 eV higher. But absorption is strong just above that gap, so the transition across the least direct gap doesn't describe the edge.", "The polarisations' onsets lie close together: their spread, from where one reaches 1 per μm to where all do, is 0.05 eV.", "Up to 10 eV, the mean ε₂, smoothed by 0.1 eV, has 6 peaks, of which the lowest in energy and the most prominent are 1.0 at 3.5 eV, 3.6 at 4.1 eV, 4.8 at 5.2 eV and 3.0 at 6.9 eV.", "The remaining notes are on the crystal's structure and ground state.", "Its volume ends 7% smaller than in the measured structure from which it began. The calculation leaves out thermal and zero-point expansion."]}, "run_times": {"this_property": ["HSE06 single point with band energies (60 atoms, 12 k-points, bands at 6 k-points, spin-polarised): 57 s on 32 vCPUs (AMD EPYC).", "r²SCAN+rVV10 single point with independent-particle optics (60 atoms, 75 k-points, 269 bands, k·p interpolation between the k-points, spin-polarised): 13 min on 16 vCPUs (Intel Xeon).", "r²SCAN+rVV10 single point with independent-particle optics (60 atoms, 75 k-points, 1 k-point for the optics, 89 empty bands, spin-polarised): 16 min on 16 vCPUs (Intel Xeon).", "Together these used 8.3 vCPU-hours."]}}